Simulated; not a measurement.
{"formula": "TiV2Pt9", "space_group": "P4/mmm", "property": "orbital make-up of the electronic states", "method": {"name": "r²SCAN, with Löwdin's projections of the states", "program": "our DFT code", "known_error": "In our tests on 61 crystals, our DFT code and VASP agreed within 0.05 eV on a centre and 1 point on a share nine times in ten, but another choice of orbitals often changes a share by 10 to 60% of itself, and typically moves a centre by 0.1 eV, or by 0.3 for an early metal's d and 0.7 for a metal's p."}, "notes": ["Our DFT code projects the states on free atoms' orbitals, made orthogonal by Löwdin's method, and our own script averages over energy, so counts and shares are approximate.", "A shell's centre is the mean energy of the middle 80% of its filled states, over all its element's atoms, and its marks are the means around their 10% and 90% points. Its count includes its share of the bonds, so a formally empty shell has one too.", "Energies are from the Fermi level, and states are counted down to −12 eV, or −17 for Ti 3d and V 3d. A shell may have gaps between its marks, so its centre is a mean and needn't be a level. Weight in a distant band can pull a mark far out, and the centre too.", "Densities of states are of both spins, and are converged to about 5%, except beside narrow peaks and in dips. Those at the Fermi level are averaged over about 0.1 eV, so beside a steep edge they take in its tail.", "The rest of the states lies in shells that aren't named, such as most elements' outer s, or in no orbital, as between the atoms. Most metals' empty p shells aren't projected on, so their neighbours' counts and shares take in part of that weight.", "These states are calculated without spin–orbit coupling, which would split Pt 5d.", "The remaining notes are on the crystal's structure and ground state.", "r²SCAN can give a metal moments that are too large, or that the real one lacks, and can choose the wrong order."], "values": {"filled_shells": {"Ti 3d": {"electrons_per_atom": 2.7, "centre_eV": -3.22, "lower_mark_eV": -6.3, "upper_mark_eV": -0.8}, "V 3d": {"electrons_per_atom": 3.7, "centre_eV": -2.14, "lower_mark_eV": -5.6, "upper_mark_eV": -0.2}, "Pt 5d": {"electrons_per_atom": 8.9, "centre_eV": -3.88, "lower_mark_eV": -6.2, "upper_mark_eV": -1.3}}, "states_at_the_fermi_level_per_eV_per_atom": 0.68, "mean_states_per_eV_per_atom_in_ranges_from_the_fermi_level": {"−1.5 to 0 eV": 0.79, "−0.3 to 0 eV": 0.84, "0 to 0.3 eV": 0.57, "0 to 1.5 eV": 0.91}, "shares_at_the_fermi_level_percent": {"Pt 5d": 62, "V 3d": 31, "Ti 3d": 3, "the rest": 4}, "states_at_the_fermi_level_per_eV_per_atom_of_its_element": {"Ti 3d": 0.26, "V 3d": 1.24, "Pt 5d": 0.56}}, "structure": {"cell": {"a": 3.908, "c": 11.727}, "sites": [["Ti", "1a", 0, 0, 0], ["V", "2g", 0, 0, 0.3356], ["Pt", "1c", 0.5, 0.5, 0], ["Pt", "2e", 0, 0.5, 0.5], ["Pt", "2h", 0.5, 0.5, 0.3332], ["Pt", "4i", 0, 0.5, 0.1661]], "relaxed_in": "r²SCAN", "starting_structure": "a calculated one from the Alexandria database"}, "ground_state": {"method": "r²SCAN", "program": "our DFT code", "energy_above_hull_meV_per_atom": 0, "magnetic_order": "ferromagnetic"}, "notes_on_the_results": {"notes": ["Within 1.5 eV of the Fermi level the density of states, per eV and atom and averaged over about 0.1 eV, is highest (1.34) at +1.15 eV. Within 1.5 eV of the Fermi level it is lowest (0.53) at +0.40 eV."]}, "run_times": {"this_property": ["Our DFT code, r²SCAN single point with density of states (12 atoms, 243 k-points, 1,734-point k-mesh for the density of states, spin-polarised): 76 s on 16 vCPUs (Intel Xeon)."]}}